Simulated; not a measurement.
{"formula": "Ba2CuAlF9", "space_group": "P2_1", "property": "electric field gradients and quadrupole couplings", "method": {"name": "r²SCAN+U (U = 3 eV on Cu)", "program": "dft", "known_error": "In our tests on 74 crystals, none a known magnet or with a U, 83 quadrupole couplings lay typically 10% from the measured ones, but small ones can be far off, and in four salts with nearly degenerate d orbitals Fe's Mössbauer splittings were mostly 1.6 to 3 times too large."}, "notes": ["The gradients are for atoms at rest. Vzz is the tensor's principal value of largest size. A coupling is the size of eQVzz/h, for the isotope's tabulated quadrupole moment Q (Stone, IAEA, INDC(NDS)-0833, 2021). A site's number counts its element's sites in the structure's order.", "The gradients are those of the magnetic state, whose order, uneven filling of the orbitals or slight distortion can give a site a gradient or an asymmetry that the structure's symmetry forbids. Where it makes a site's atoms differ, the largest is given. An NQR line leaves out the hyperfine field of that order, which would split it.", "The remaining notes are on the crystal's structure and ground state.", "In our tests on five chlorides and bromides, the gap in r²SCAN with a U was up to 1.5 eV too narrow. We have tested no fluoride, whose gap may be several eV too narrow.", "r²SCAN+U can choose the wrong magnetic order, or give one to a crystal that really has none."], "caution": "The crystal's structure or ground state is in some doubt; see the notes after the results.", "values": {"sites": {"Ba1": {"Vzz_1e21_V_per_m2": -9.97, "asymmetry": 0.75, "isotope": "137Ba", "quadrupole_coupling_size_MHz": 56.9, "highest_NQR_line_MHz": 31.0}, "Ba2": {"Vzz_1e21_V_per_m2": 6.0, "asymmetry": 0.32, "isotope": "137Ba", "quadrupole_coupling_size_MHz": 34.2, "highest_NQR_line_MHz": 17.4}, "Cu": {"Vzz_1e21_V_per_m2": 26.8, "asymmetry": 0.73, "Vzz_axis": "towards a neighbouring F", "isotope": "63Cu", "quadrupole_coupling_size_MHz": 142, "highest_NQR_line_MHz": 77.3}, "Al": {"Vzz_1e21_V_per_m2": -0.99, "asymmetry": 0.61, "isotope": "27Al", "quadrupole_coupling_size_MHz": 3.51, "highest_NQR_line_MHz": 0.99}, "F1": {"Vzz_1e21_V_per_m2": 8.18, "asymmetry": 0.08}, "F2": {"Vzz_1e21_V_per_m2": 7.6, "asymmetry": 0.07}, "F3": {"Vzz_1e21_V_per_m2": 4.81, "asymmetry": 0.1}, "F4": {"Vzz_1e21_V_per_m2": 4.49, "asymmetry": 0.28}, "F5": {"Vzz_1e21_V_per_m2": 6.44, "asymmetry": 0.4}, "F6": {"Vzz_1e21_V_per_m2": 5.92, "asymmetry": 0.19}, "F7": {"Vzz_1e21_V_per_m2": 9.13, "asymmetry": 0.13}, "F8": {"Vzz_1e21_V_per_m2": 4.8, "asymmetry": 0.16}, "F9": {"Vzz_1e21_V_per_m2": 6.1, "asymmetry": 0.13}}}, "structure": {"cell": {"a": 5.462, "b": 7.324, "c": 9.085, "beta": 91.42}, "sites": [["Ba", "2a", 0.2411, 0, 0.0579], ["Ba", "2a", 0.2451, 0.2257, 0.583], ["Cu", "2a", 0.2516, 0.5201, 0.2338], ["Al", "2a", 0.2622, 0.7064, 0.6705], ["F", "2a", 0.0133, 0.6845, 0.1725], ["F", "2a", 0.0321, 0.8895, 0.6493], ["F", "2a", 0.0221, 0.5416, 0.6737], ["F", "2a", 0.2009, 0.3569, 0.062], ["F", "2a", 0.2547, 0.6944, 0.469], ["F", "2a", 0.2848, 0.7266, 0.8626], ["F", "2a", 0.4965, 0.3856, 0.3497], ["F", "2a", 0.502, 0.0369, 0.3317], ["F", "2a", 0.4935, 0.1831, 0.8302]], "relaxed_in": "r²SCAN+U (U = 3 eV on Cu)", "starting_structure": "a calculated one from the Materials Project"}, "ground_state": {"method": "r²SCAN+U", "program": "dft", "energy_above_hull_meV_per_atom": 16, "magnetic_order": "ferromagnetic", "kind_of_order_is_decided_in_this_method": false}, "notes_on_the_results": {"notes": ["By Löwdin's projections, Cu's d orbitals hold 9.16 electrons, and dxy + dx²−y² − (dxz + dyz)/2 − dz² is +0.73, with z along the axis of Vzz. These counts move charge from anions to cations, so they compare only between sites with like neighbours, and to about 0.03 electron. A positive imbalance makes Vzz more positive, but uneven p orbitals, which aren't counted, often outweigh it.", "The remaining notes are on the crystal's structure and ground state.", "The magnetic order is undecided, since the lowest states are too close to rank with confidence.", "The gap depends on the order: in r²SCAN+U and on the same k-points, another state, with opposed spins and no net moment, has a gap that is 0.11 eV wider.", "The electrons with a U may settle in several states, and this is the lowest that a search found in this cell."]}, "run_times": {"this_property": ["r²SCAN+U single point with electric field gradients (26 atoms, 120 k-points, spin-polarised): 97 s on 16 vCPUs (AMD EPYC).", "r²SCAN+U single point (26 atoms, 120 k-points, spin-polarised): 2.1 min on 16 vCPUs (AMD EPYC).", "Together these used 59 vCPU-minutes."]}}